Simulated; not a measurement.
{"guest": "Br", "face": "Co(0001)", "about": "Br in place of Co, from the face inwards. That bears on whether it gathers at the face of a growing film of Co, or is buried in it.", "method": "Plane-wave PAW DFT in VASP 6.6.1, with its usual datasets at 450 eV. rev-vdW-DF2 made the structures, from the proposals of the learned potential PET-MAD. RPBE, BEEF-vdW and r²SCAN+rVV10 are single points on those, with all lengths scaled to each one's own lattice. The face is an ideal one, in a small cell with no other defect, and energies are electronic unless they say otherwise. The slab is Co54, 10.0 Å thick with its lowest 18 atoms held, in a cell of 0.48 nm² by 23.5 Å. Its k-mesh is 3×3 for structures and 5×5 for energies, which are extrapolated from a Gaussian smearing of 0.2 eV, and have a dipole correction. The slab is a ferromagnet in every run, and rev-vdW-DF2's nonlocal term has its form for spin. Against rev-vdW-DF2's, lengths are +1.7% in RPBE, +1.2% in BEEF-vdW, -0.2% in r²SCAN+rVV10. The guest is counted from HBr less ½ H2, in the gas, and the atom that it replaces from ferromagnetic solid Co.", "search": "One Co atom was replaced in each of 3 of its planes. At each site, PET-MAD relaxed 32 starts up to 1.5 Å off the site, and DFT the lowest one or two that stayed within 2.4 Å of it and left the other atoms on theirs. Any structure in which whole planes of the film had slid was set aside, even if lower, since these values are for the unfaulted film. The guest may be lower between the atoms, on top of the face, or where a neighbour has filled the site, none of which is sought here, and nor is any barrier.", "known_errors": ["Our check against measurements, mostly quoted ones, had only lone atoms in pure metals, with no halogen and only two on a lattice site. It added the interstitials' zero-point energies. For the deepest H's energy against the enthalpy of solution in the bulk, in 14 cases (H), rev-vdW-DF2 was off by a mean 0.11 eV (24% of their mean size), and by 21% in the changes between them, which met our mark. The first figure is 42% in RPBE, 52% in BEEF-vdW and 23% in r²SCAN+rVV10. For the face's state against the deepest, beside the enthalpy of segregation, in 15 cases (C, S, Si and H), rev-vdW-DF2 was off by a mean 0.29 eV (23% of their mean size), and by 56% in the changes between them, which missed our mark. The first figure is 25% in RPBE, 25% in BEEF-vdW and 30% in r²SCAN+rVV10. Those on a lattice site were off by 0.70 eV (50%) and 0.75 eV (79%), against measurements that we had marked beforehand as weak.", "In random samples, the differences between a case's states and tops moved by a mean 0.01 eV (1% of their mean size) and at most 0.10 eV, in 174 cases, with two more k-points each way in rev-vdW-DF2. Lone atoms' formation energies then moved by a mean 0.01 eV (1% of their mean size) and at most 0.14 eV, in 171 cases. The Bader charges' grid wasn't tested.", "Our DFT code, a second code with its own datasets, differed on the energies between states and tops by a mean 0.02 eV (1% of their mean size) and at most 0.14 eV, in 122 cases, and in r²SCAN+rVV10 by a mean 0.02 eV (1% of their mean size) and at most 0.15 eV, in 122 cases. It didn't repeat the formation energies.", "On lattice sites, a larger slab moved those differences in rev-vdW-DF2 by a mean 0.11 eV (13% of their mean size) and at most 0.53 eV, in 18 cases, and the formation energies by a mean 0.09 eV (5% of their mean size) and at most 0.59 eV, in 20 cases.", "Between the atoms, a larger slab moved those differences in rev-vdW-DF2 by a mean 0.08 eV (4% of their mean size) and at most 0.37 eV, in 9 cases, and the formation energies by a mean 0.05 eV (4% of their mean size) and at most 0.20 eV, in 9 cases.", "With three times the starts, on the same potential, 1 of 119 states and 1 of 15 tops were new or over 0.05 eV lower."], "sites": [{"site_under_the_outermost_atoms_Å": 0.0, "the_guest_lies": "beside or over the vacancy, rather than in it", "formation_energy_eV": {"rev-vdW-DF2": -0.71, "RPBE": -0.22, "BEEF-vdW": -0.56, "r²SCAN+rVV10": -0.8, "range": "0.58 eV, 101% of their mean size", "signs": "agree"}, "energy_over_that_at_4.0_Å_eV": {"rev-vdW-DF2": -3.8, "RPBE": -3.88, "BEEF-vdW": -3.91, "r²SCAN+rVV10": -4.22, "range": "0.42 eV, 11% of their mean size", "signs": "agree"}, "in_rev-vdW-DF2": {"move_off_the_site_Å": 1.68, "height_over_the_clean_face's_outermost_atoms_Å": 1.54, "nearest_neighbours_Å": {"Co": [2.41, 2.61, 2.67]}, "bader_charge_e": -0.42, "largest_move_of_a_film_atom_Å": 0.08, "change_of_the_cell's_moment_μB": -1.1, "it_and_its_neighbours_Å": "Br 0.00 0.00 1.54; Co -0.96 1.61 0.01; Co 1.53 1.49 0.03; Co -2.12 -0.61 0.02"}}, {"site_under_the_outermost_atoms_Å": 1.9, "the_guest_lies": "in the site", "formation_energy_eV": {"rev-vdW-DF2": 3.33, "RPBE": 3.9, "BEEF-vdW": 3.6, "r²SCAN+rVV10": 3.66, "range": "0.57 eV, 16% of their mean size", "signs": "agree"}, "energy_over_that_at_4.0_Å_eV": {"rev-vdW-DF2": 0.24, "RPBE": 0.25, "BEEF-vdW": 0.25, "r²SCAN+rVV10": 0.24, "range": "0.01 eV, 4% of their mean size", "signs": "agree"}, "in_rev-vdW-DF2": {"move_off_the_site_Å": 0.08, "height_over_the_clean_face's_outermost_atoms_Å": -2.02, "nearest_neighbours_Å": {"Co": [2.48, 2.49, 2.49, 2.54, 2.54, 2.54, 2.54, 2.54, 2.54, 2.66, 2.66, 2.66]}, "bader_charge_e": -0.4, "largest_move_of_a_film_atom_Å": 0.2, "change_of_the_cell's_moment_μB": -1.4, "it_and_its_neighbours_Å": "Br 0.00 0.00 -2.02; Co 1.28 -0.74 -4.03; Co 0.00 1.47 -4.03; Co -1.28 -0.74 -4.03; Co 2.54 0.00 -1.88; Co 1.27 -2.20 -1.88; Co 1.27 2.20 -1.88; Co -2.54 0.00 -1.88; Co -1.27 -2.20 -1.88; Co -1.27 2.20 -1.88; Co 1.29 -0.74 0.19; Co -1.29 -0.74 0.19; Co 0.00 1.49 0.19"}}, {"site_under_the_outermost_atoms_Å": 4.0, "the_guest_lies": "in the site", "formation_energy_eV": {"rev-vdW-DF2": 3.09, "RPBE": 3.65, "BEEF-vdW": 3.35, "r²SCAN+rVV10": 3.42, "range": "0.56 eV, 17% of their mean size", "signs": "agree"}, "in_rev-vdW-DF2": {"move_off_the_site_Å": 0.02, "height_over_the_clean_face's_outermost_atoms_Å": -3.95, "nearest_neighbours_Å": {"Co": [2.53, 2.53, 2.53, 2.54, 2.54, 2.54, 2.54, 2.54, 2.54, 2.61, 2.61, 2.62]}, "bader_charge_e": -0.41, "largest_move_of_a_film_atom_Å": 0.17, "change_of_the_cell's_moment_μB": -1.4, "it_and_its_neighbours_Å": "Br 0.00 0.00 -3.95; Co -1.27 0.73 -6.01; Co 1.27 0.73 -6.01; Co 0.00 -1.47 -6.01; Co -2.54 0.00 -3.91; Co -1.27 2.20 -3.91; Co 1.27 2.20 -3.91; Co -1.27 -2.20 -3.91; Co 2.54 0.00 -3.91; Co 1.27 -2.20 -3.91; Co -1.26 0.73 -1.78; Co 1.27 0.73 -1.78; Co 0.00 -1.46 -1.78"}}], "run_times": ["rev-vdW-DF2 single points on a crystal at several volumes in VASP (2 atoms): 432 s on 16 vCPUs (AMD EPYC).", "RPBE single points on a crystal at several volumes in VASP (2 atoms): 76 s on 16 vCPUs (AMD EPYC).", "BEEF-vdW single points on a crystal at several volumes in VASP (2 atoms): 399 s on 16 vCPUs (AMD EPYC).", "r²SCAN+rVV10 single points on a crystal at several volumes in VASP (2 atoms): 214 s on 16 vCPUs (AMD EPYC).", "a search with the learned potential PET-MAD, 4 runs (54 atoms): 45 to 89 s each on 16 vCPUs (AMD EPYC).", "rev-vdW-DF2 relaxation of a slab in VASP, with the learned potential PET-MAD choosing the steps, 7 runs (54 atoms): 1,758 to 4,832 s each on 16 vCPUs (AMD EPYC, Intel Xeon).", "rev-vdW-DF2 single point on a slab in VASP, with Bader's charges by critic2, 5 runs (54 atoms): 1,104 to 4,280 s each on 16 vCPUs (AMD EPYC, Intel Xeon).", "RPBE, BEEF-vdW and r²SCAN+rVV10 single points on a slab in VASP, 4 runs (54 atoms): 5,474 to 6,927 s each on 16 vCPUs (AMD EPYC).", "rev-vdW-DF2 relaxation of a molecule, and its single points in four functionals, in VASP, 2 runs (2 atoms): 132 to 145 s each on 16 vCPUs (AMD EPYC)."]}